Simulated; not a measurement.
{"material": "AlN with Hf on 18.8% of the cation sites and compensating vacancies on 6.25% of the cation sites, stress-free", "series": ["AlN with 3n Hf on cation sites and n cation vacancies, in a cell of 48 formula units, stress-free: the number n changes", "Wurtzites with 9 Hf on cation sites and 3 cation vacancies, in a cell of 48 formula units, stress-free: the host changes", "AlN with 9 X on cation sites and 3 cation vacancies, in a cell of 48 formula units, stress-free: the element X changes"], "method": "Plane-wave PAW DFT in our DFT code, with static nuclei, in a neutral periodic cell of 48 formula units, Al36Hf9N48. Structures were searched with the learned potential PET-MAD, which also proposed the steps, and relaxed on r²SCAN+rVV10's forces at the k-point (¼, ¼, ¼). Values in r²SCAN, PBEsol and LDA are each relaxed again in that functional, on its own lattice, and HSE06's are single points on the r²SCAN+rVV10 structures. Energies, gaps and charges are taken on four k-points that include Γ, after a search for lower electronic states, which also tries spin in the main method, and in the others if the gap is narrow. A gap is between the last filled and the first empty level there, a defect's included. The smooth cutoff is centred at 570 eV, or 510 eV in HSE06. The cell's size and c/a are free, and it keeps its hexagonal shape. The cations are in one fixed quasi-random arrangement. Coordinations are Hoppe's effective ones, with their weighted bond lengths. The dopants' and vacancies' sites aren't searched again in the reversed state, so it can differ in energy. Uniform reversal is a climbing elastic band on which the columns of atoms along c are held in step. The atoms are otherwise free. A barrier is its top over the starting state. That top wasn't tested for a second unstable direction, so a lower way may lie beside it. The polarisation is half the charge that a reversal moves along c, by Berry phases. Those phases, and the images' and the reversed state's energies, are at (¼, ¼, ¼). The steepest slope is the field along c at which the band's own path would run downhill throughout. Nothing is relaxed in a field, so it only estimates the intrinsic coercive field. Real films switch by nuclei and moving walls, at lower fields. The free path holds no atoms, and its barrier depends on the cell's size. It was searched with PET-MAD, on which its way between the saddles rests. The other methods have only the saddle that is highest in the main one.", "known_errors": ["The checks against measurements give mean differences, for r²SCAN+rVV10 unless another method is named. Our marks were set beforehand. A value's is in brackets, and changes between compositions or stresses have to be within 50% of their size, with 80% going the right way.", "The polarisation, against the remanent one of AlScN, AlBN, AlYN, AlGdN, GaScN and ZnMgO films: 7% off on 15 values (mark 10%); the changes are 37% off; 6 of 6 go the right way. This met our marks.", "The steepest slope of a uniform reversal's energy against its polarisation, in stress-free cells, against alloy films' coercive fields: 4.0 times as large on 9 values (mark 50%). This missed our marks. In clamped AlScN it's 6 times. Films switch by nuclei and moving walls.", "That slope's relative changes, against those of coercive fields: the changes are 39% off; 12 of 14 go the right way. This met our marks.", "Barriers have no measured values. Other dopants weren't checked, nor the effects of vacancies.", "VASP's r²SCAN+rVV10 differs by 1% on 6 barriers (of 228 meV per formula unit on average).", "In undoped crystals, on 24 barriers (of 409 meV per formula unit on average), the differences from the RPA are 3% for r²SCAN+rVV10, 4% for r²SCAN, 8% for PBEsol, 4% for LDA and 2% for HSE06.", "The free path is searched twice, the second time harder, and the lower sound one is kept. ", "Our DFT code warns that the Berry phases' mesh is coarse, but 2×2×4 k-points changed 7 polarisations by 0.2% at most.", "Another quasi-random arrangement of the dopants changed 12 uniform barriers by 4% on average, and 19 meV per formula unit at most."], "starting_state": {"r²SCAN+rVV10": {"a_A": 3.218, "c_A": 4.944, "c_over_a": 1.536, "mean_u": 0.3997, "least_and_most_buckling_of_a_column_A": [0.08, 0.62], "volume_per_cation_site_A3": 22.17, "by_element": {"Al": {"coordination": 4.0, "bond_A": 1.896, "bader_charge_e": 2.5}, "Hf": {"coordination": 4.1, "bond_A": 2.058, "bader_charge_e": 2.35}, "N": {"coordination": 3.6, "bond_A": 1.917, "bader_charge_e": -2.31}}}, "gap_eV": {"r²SCAN+rVV10": 2.91, "HSE06": 3.73}}, "uniform_reversal": {"by the layered hexagonal structure": {"motion": "Each buckled layer flattens, and buckles the other way.", "barrier_meV_per_formula_unit": {"r²SCAN+rVV10": 97.3, "r²SCAN": 105.6, "PBEsol": 70.5, "LDA": 68.0, "HSE06": 95.9}, "polarisation_uC_per_cm2": {"r²SCAN+rVV10": 110.9, "r²SCAN": 111.5, "PBEsol": 108.7, "LDA": 109.7}, "steepest_slope_as_a_field_there_and_back_MV_per_cm": {"r²SCAN+rVV10": [13.3, 14.9], "r²SCAN": [14.3, 16.1], "PBEsol": [10.0, 11.4], "LDA": [9.9, 11.3]}, "reversed_state's_energy_meV_per_formula_unit": {"r²SCAN+rVV10": 11.3, "r²SCAN": 10.6, "PBEsol": 10.6, "LDA": 11.4}, "r²SCAN+rVV10": {"anions'_mean_travel_against_the_cations_A": 1.029, "effective_charge_of_an_anion_over_that_travel_e": -2.98, "images": {"charge_switched_uC_per_cm2": [0.0, 7.0, 16.8, 30.9, 50.9, 78.2, 115.6, 142.9, 170.9, 191.5, 205.8, 215.4, 221.9], "energy_meV_per_formula_unit": [0.0, 6.8, 24.5, 48.2, 70.2, 84.2, 92.7, 97.2, 87.7, 63.8, 37.0, 17.9, 11.3], "largest_force_left_eV_per_A": 0.04}}, "top": {"r²SCAN+rVV10": {"a_A": 3.354, "c_A": 4.365, "c_over_a": 1.301, "mean_u": 0.5289, "least_and_most_buckling_of_a_column_A": [-0.18, -0.02], "volume_per_cation_site_A3": 21.26, "by_element": {"Al": {"coordination": 4.2, "bond_A": 1.935, "bader_charge_e": 2.52}, "Hf": {"coordination": 4.6, "bond_A": 2.071, "bader_charge_e": 2.36}, "N": {"coordination": 4.0, "bond_A": 1.959, "bader_charge_e": -2.33}}}, "gap_eV": {"r²SCAN+rVV10": 2.43, "HSE06": 3.19}}}}, "lowest_free_path_found": {"search": "PET-MAD relaxed 10 paths, towards 1 reversed state. The one that was kept, by its r²SCAN+rVV10 top, began as the route by the layered hexagonal structure, taken by single columns. It has 21 high summits in PET-MAD, of which r²SCAN+rVV10 refined 2.", "barrier_meV_per_formula_unit": {"r²SCAN+rVV10": 53.1, "r²SCAN": 49.3, "PBEsol": 52.4, "LDA": 55.6, "HSE06": 49.6}, "r²SCAN+rVV10": {"barrier_eV_per_cell": 2.55, "barrier_over_the_lowest_uniform_one": 0.55, "columns_at_the_top": {"under a fifth of the way": 9, "on their way": 4, "over four fifths of the way": 11}}, "top": {"r²SCAN+rVV10": {"a_A": 3.209, "c_A": 5.064, "c_over_a": 1.578, "mean_u": 0.514, "least_and_most_buckling_of_a_column_A": [-0.67, 0.69], "volume_per_cation_site_A3": 22.57, "by_element": {"Al": {"coordination": 3.9, "bond_A": 1.893, "bader_charge_e": 2.5}, "Hf": {"coordination": 4.1, "bond_A": 2.05, "bader_charge_e": 2.35}, "N": {"coordination": 3.6, "bond_A": 1.914, "bader_charge_e": -2.32}}}, "gap_eV": {"r²SCAN+rVV10": 3.12, "HSE06": 3.88}}}, "changes": {"from": "AlN, stress-free", "the barrier to uniform reversal by the layered hexagonal structure, in meV per formula unit": {"r²SCAN+rVV10": -128.9, "r²SCAN": -129.2, "PBEsol": -124.0, "LDA": -126.1, "HSE06": -127.7, "methods_agree_on_the_sign": "yes"}, "the barrier on the lowest free path found, in meV per formula unit": {"r²SCAN+rVV10": -41.9, "r²SCAN": -42.1, "PBEsol": -40.1, "LDA": -40.4, "HSE06": -42.4, "methods_agree_on_the_sign": "yes"}, "the polarisation that reverses by the layered hexagonal structure, in μC/cm²": {"r²SCAN+rVV10": -24.1, "r²SCAN": -23.2, "PBEsol": -25.1, "LDA": -26.3, "methods_agree_on_the_sign": "yes"}}, "r²SCAN+rVV10_structure_at_the_top_by_the_layered_hexagonal_structure": {"cell_A": [[10.061, 0.0, 0.0], [0.0, 11.618, 0.0], [0.0, 0.0, 8.73]], "fractional_positions": {"Al": "0.9983 0.9988 0.9610; 0.1591 0.2506 0.9607; 0.9982 0.1631 0.2140; 0.1556 0.4131 0.2017; 0.9957 0.0051 0.4690; 0.1582 0.2492 0.4698; 0.9985 0.1642 0.7174; 0.1587 0.4113 0.7251; 0.9982 0.5057 0.9535; 0.1488 0.7529 0.9674; 0.0053 0.6710 0.2444; 0.1530 0.9189 0.2345; 0.9984 0.4989 0.4768; 0.0026 0.6700 0.6883; 0.1593 0.9161 0.6940; 0.5024 0.2577 0.0029; 0.3237 0.1762 0.2106; 0.5047 0.2498 0.4350; 0.3326 0.1693 0.7211; 0.3336 0.4937 0.9778; 0.5021 0.7487 0.9701; 0.5087 0.7551 0.4557; 0.5082 0.9167 0.7112; 0.8319 0.2485 0.9533; 0.6702 0.1627 0.2254; 0.6700 0.9958 0.4531; 0.8312 0.2448 0.4789; 0.6633 0.1606 0.7107; 0.8351 0.4179 0.7121; 0.6650 0.4993 0.9796; 0.8437 0.7473 0.9531; 0.8447 0.9185 0.2258; 0.6679 0.4984 0.4542; 0.8382 0.7524 0.4767; 0.6727 0.6675 0.7121; 0.8343 0.9185 0.7093", "Hf": "0.3277 0.9984 0.9796; 0.3396 0.0042 0.4535; 0.5076 0.4070 0.7288; 0.3228 0.6743 0.2175; 0.3383 0.4823 0.4446; 0.3277 0.6697 0.7084; 0.6671 0.9959 0.9924; 0.8405 0.4112 0.2201; 0.6750 0.6753 0.2182", "N": "0.9976 0.0051 0.2334; 0.1561 0.2527 0.2294; 0.9964 0.1675 0.4874; 0.1539 0.4093 0.4889; 0.9975 0.0007 0.7291; 0.1626 0.2467 0.7322; 0.9951 0.1655 0.9748; 0.1582 0.4154 0.9705; 0.0088 0.5048 0.2359; 0.1538 0.7614 0.2109; 0.9859 0.6569 0.4760; 0.1590 0.9313 0.4775; 0.9988 0.5016 0.7255; 0.1534 0.7570 0.7462; 0.9947 0.6617 0.9886; 0.1531 0.9154 0.9835; 0.3046 0.0163 0.2250; 0.4991 0.2286 0.2235; 0.3333 0.1846 0.4833; 0.5183 0.4058 0.4877; 0.3299 0.0017 0.7262; 0.5020 0.2347 0.7459; 0.3280 0.1809 0.9799; 0.5018 0.4202 0.9745; 0.3112 0.4950 0.2187; 0.4997 0.7553 0.2271; 0.3586 0.6554 0.4760; 0.5142 0.9118 0.4994; 0.3233 0.4909 0.7380; 0.5096 0.7496 0.7338; 0.3338 0.6636 0.9763; 0.4971 0.9067 0.9652; 0.6882 0.0031 0.2311; 0.8355 0.2371 0.2395; 0.6637 0.1632 0.4788; 0.8317 0.4128 0.4833; 0.6732 0.0004 0.7309; 0.8293 0.2497 0.7246; 0.6696 0.1753 0.9868; 0.8366 0.4139 0.9751; 0.6739 0.5022 0.2286; 0.8488 0.7603 0.2402; 0.6694 0.6663 0.4817; 0.8353 0.9179 0.4833; 0.6801 0.5055 0.7372; 0.8365 0.7521 0.7221; 0.6730 0.6686 0.9751; 0.8447 0.9078 0.9809"}}, "run_times": ["one route's r²SCAN+rVV10 relaxations and elastic bands in our DFT code, with starts and steps from PET-MAD (93 atoms): 886 s on 8 vCPUs (Intel Xeon).", "a search for paths with PET-MAD, and its r²SCAN+rVV10 saddles in our DFT code, 2 runs (93 atoms): 6,476 to 13,661 s each on 8 vCPUs (Intel Xeon).", "r²SCAN+rVV10 single points in our DFT code, with a search for lower electronic states and Bader charges (93 atoms): 1,503 s on 8 vCPUs (Intel Xeon).", "the phases, bands and saddle relaxed again in r²SCAN, in our DFT code, with steps from PET-MAD (93 atoms): 783 s on 8 vCPUs (Intel Xeon).", "r²SCAN single points in our DFT code, with a search for lower electronic states (93 atoms): 545 s on 8 vCPUs (Intel Xeon).", "the phases, bands and saddle relaxed again in PBEsol, in our DFT code, with steps from PET-MAD (93 atoms): 668 s on 8 vCPUs (Intel Xeon).", "PBEsol single points in our DFT code, with a search for lower electronic states (93 atoms): 50 s on 8 vCPUs (AMD EPYC).", "the phases, bands and saddle relaxed again in LDA, in our DFT code, with steps from PET-MAD (93 atoms): 668 s on 8 vCPUs (Intel Xeon).", "LDA single points in our DFT code, with a search for lower electronic states (93 atoms): 95 s on 8 vCPUs (Intel Xeon).", "HSE06 single points in our DFT code, with a search for lower electronic states (93 atoms): 1,293 s on 16 vCPUs (AMD EPYC).", "r²SCAN+rVV10 single points in our DFT code, with a search for lower electronic states and Berry phases (93 atoms): 417 s on 8 vCPUs (AMD EPYC).", "r²SCAN single points in our DFT code, with a search for lower electronic states and Berry phases (93 atoms): 641 s on 8 vCPUs (Intel Xeon).", "PBEsol single points in our DFT code, with a search for lower electronic states and Berry phases (93 atoms): 124 s on 8 vCPUs (Intel Xeon).", "LDA single points in our DFT code, with a search for lower electronic states and Berry phases (93 atoms): 71 s on 8 vCPUs (AMD EPYC)."]}